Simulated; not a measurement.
{"formula": "Rb2Te2", "space_group": "P-62m", "property": "large polarons", "method": {"name": "r²SCAN+rVV10, by Fröhlich's model and Feynman's solution of it, from the band masses, the Born charges and the vibrations at Γ, with the response to a field in r²SCAN", "program": "dft", "known_error": "In our tests on six simple semiconductors and halides, the electrons' coupling lay within 20% of the value that follows from measurements in five (listed by Devreese, arXiv:cond-mat/0004497) and was half of it in CuCl (whose measured phonon we took from memory), and holes, edges of d or f bands and compounds of Pb, Bi or Po weren't tested."}, "notes": ["Spin–orbit coupling is left out. Where an edge is made of the levels of Te, other than s levels, it can change that carrier's mass severalfold, and the other values change with the mass.", "Masses are in electron masses, at the polar phonons' energy from each band edge, and α is the Fröhlich coupling. The model leaves out short-range forces, which can trap a carrier whatever its α.", "The remaining notes are on the crystal's structure and ground state.", "A real form can lie above another if it is made at high pressure or temperature. DFT can also misrank two forms, as r²SCAN puts rutile above anatase, and hcp Co above bcc.", "Without spin–orbit coupling, a narrow gap in r²SCAN+rVV10 of a compound of Sb, Te, Hg or Tl can be too wide as well as too narrow.", "With spin–orbit coupling a gap in r²SCAN+rVV10 is usually too narrow, so it needn't be nearer the real one than the gap without."], "caution": "Some of these results are doubtful; see the notes after them.", "structure": {"cell": {"a": 9.911, "c": 6.579}, "sites": [["Rb", "3f", 0.3192, 0, 0], ["Rb", "3g", 0.6531, 0, 0.5], ["Te", "2e", 0, 0, 0.2876], ["Te", "4h", "1/3", "2/3", 0.2135]], "relaxed_in": "r²SCAN+rVV10", "starting_structure": "a calculated one from the Materials Project"}, "values": {"electron_frohlich_coupling": 2.17, "electron_polaron_binding_meV": 29, "electron_polaron_mass_m_e": 0.58, "hole_frohlich_coupling": 3.49, "hole_polaron_binding_meV": 46, "hole_polaron_mass_m_e": 3.2, "mean_longitudinal_polar_phonon_meV": 12}, "ground_state": {"method": "r²SCAN+rVV10", "program": "dft", "energy_above_hull_meV_per_atom": 31, "magnetic_order": "none"}, "notes_on_the_results": {"notes": ["ε∞ is 4.00 and ε₀ is 5.84, and 1/ε∞ − 1/ε₀, as a mean over directions, is 0.0824. The longitudinal polar modes that screen most lie between 9 and 14 meV.", "Electrons, at A: the conductivity mass is 0.26, and α uses ⟨√m⟩² = 0.54. Summed over the polar modes, α is 2.17, and with a mean phonon of 13 meV the length √(ħ/2mω) is 23.5 Å. The polaron is bound by 28.7 meV, and its mass is 0.58. With the band's anisotropy, the coupling is taken to add to the polaron's mass as α = 3.54 would in a round band. By direction and band, the masses run from about 0.095 to 2.6 or more, so one mass stands for them only roughly.", "Holes, at Γ: the conductivity mass is 1.3, and α uses ⟨√m⟩² = 1.5, over 2 bands. Summed over the polar modes, α is 3.49, and with a mean phonon of 12 meV the length √(ħ/2mω) is 14.3 Å. The polaron is bound by 45.8 meV, and its mass is 3.2. With the band's anisotropy, the coupling is taken to add to the polaron's mass as α = 3.90 would in a round band. The bands' mixing, which is left out, would make the polaron heavier. By direction and band, the masses run from about 0.65 to 2.6 or more, so one mass stands for them only roughly.", "With so narrow a calculated gap, ε∞ and a light band's mass can be far off, and the polarons' values with them.", "The remaining notes are on the crystal's structure and ground state.", "The crystal lies 31 meV per atom above another structure of this formula, one from the Materials Project in space group Pbam."]}, "run_times": {"this_property": ["r²SCAN+rVV10 finite-difference Γ-point phonons with their ground state (12 atoms, 80 k-points): 6.8 min on 4 vCPUs (Intel Xeon Platinum 8488C).", "r²SCAN DFPT permittivity and Born charges with their ground state (12 atoms, 80 k-points, 175-point k-mesh for the density and further k-points of its own for the field's response): 5.7 min on 4 vCPUs (Intel Xeon 6975P-C).", "r²SCAN+rVV10 single point with band energies, 2 runs (12 atoms, 80 k-points, bands at 42 k-points): 25 to 37 s each on 16 vCPUs (Intel Xeon).", "Together these used 67 vCPU-minutes."]}}